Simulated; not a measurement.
{"formula": "Ca2Ta2O7", "space_group": "Fd-3m", "property": "barrier to an ion's migration", "of": {"ion": "Ca", "charge": 2, "mechanism": "interstitial", "path": "the easiest"}, "method": {"name": "r²SCAN in a supercell, on paths from nudged elastic bands in the learned potential PET-OMat", "program": "The DFT code, with UPET 0.3.1 and ASE 3.30 for the paths", "known_error": "For insulators' own interstitials we have compared only four barriers with measurements, and plain r²SCAN was 0.2 to 0.4 eV too low for F in three fluorites, and 0.06 for Ag in AgBr; the highest of those barriers is about 1.0 eV."}, "notes": ["The barrier is the least energy, above the lowest form of one isolated interstitial, at which the hops that were found join into an endless path. The energy to make the interstitial, its binding to other defects, and zero-point motion are left out.", "The potential's own figures and the hops' lengths come from structures that the learned potential PET-OMat relaxed and DFT didn't. The potential was trained on PBE, and has no notion of charge.", "Within one search, any second potential only recalculates the energies, with no atom moved, and its figures aren't given here.", "The search follows a limited number of forms and hops, and can miss a lower path.", "Fixed settings of the search for hops, unless a run says otherwise: BFGS relaxes the defect's forms to 0.015 eV/Å or for 150 steps, whichever comes first. Each hop is first relaxed halfway along, in up to 5 of the roomiest ways past the atoms in between. Only hops that may bear on a barrier, and a few more, get a band, by one of those ways. Another way gets one only if its middle lies below that band's top, so a lower way can be missed. A band starts with 5 to 9 images between its ends, and has springs of 1 eV/Å² and the improved tangent. FIRE moves it to 0.3 eV/Å or for 25 steps, and then, with its top image climbing and looser limits for the others, to 0.04 eV/Å or for 80 steps. A band that passes a resting place is split there. A top image that hasn't settled is then moved on its own, by BFGS. A hop is given up if its ends relax to other places, if over 0.12 eV/Å is left on its top image, or if an atom jumps over 2.2 Å between images. In a larger cell BFGS relaxes each form and saddle to 0.01 eV/Å or for 110 steps, with a saddle kept from moving along its band. Any band still running 120 minutes into the search is stopped, and so is any relaxation at 180 minutes.", "Fixed settings of DFT's correction of a hop: it takes up to 10 quasi-Newton steps, which start from the potential's force constants and move no atom over 0.2 Å. They end once the next is predicted to change the energy by under 0.02 eV, or 0.06 after the last that is allowed, and that change is added. A saddle whose first forces reach 0.15 eV/Å (rms) is also tested by a step off it, if any step is left.", "The values leave out spin–orbit coupling.", "The remaining notes are on the crystal's structure and ground state.", "A real form can lie above another if it is made at high pressure or temperature. DFT can also misrank two forms, as r²SCAN puts rutile above anatase, and hcp Co above bcc.", "The gap in r²SCAN is typically 20 to 30% too narrow, by our tests."], "caution": "Some of these results are doubtful; see the notes after them.", "structure": {"origin_choice": 2, "cell": {"a": 10.432}, "sites": [["Ca", "16c", 0, 0, 0], ["Ta", "16d", 0.5, 0.5, 0.5], ["O", "8a", 0.125, 0.125, 0.125], ["O", "48f", 0.4326, 0.125, 0.125]], "relaxed_in": "r²SCAN", "starting_structure": "a measured one from the Crystallography Open Database"}, "values": {"barrier_eV": 1.21, "path_crosses_the_crystal": "in the (111) plane", "hops_calculated_in_DFT": [{"between": "two like interstitial sites", "atoms_move_by_Å": [2.43, 2.43], "saddle_above_the_lowest_form_eV": 1.21}], "neighbours_of_the_ion_that_moves_farthest": {"at_the_limiting_saddle": "4 O at 2.06 to 2.28 Å, 2 more O at 2.74 Å and 2 Ta at 3.04 Å", "nearest_other_atom_there": "Ca at 3.05 Å", "nearest_O_there_had_they_not_moved": "1.82 to 2.33 Å", "nearest_O_when_it_is_on_its_lattice_site": "2 at 2.26 Å"}, "by_the_learned_potential_alone": {"barrier_without_size_correction_eV": 1.2, "energies_along_the_limiting_hop_without_size_correction_eV": [0.0, 0.24, 0.82, 1.2, 0.83, 0.24, 0.01], "limiting_hop_bows_by_Å": 0.0}}, "ground_state": {"method": "r²SCAN", "program": "dft", "energy_above_hull_meV_per_atom": 15, "magnetic_order": "none"}, "notes_on_the_results": {"notes": ["The supercell has 88 atoms and repeats every 10.4 Å, with the crystal's lattice held. The interstitial is made by adding Ca²⁺, against a uniform background charge, so no polaron goes with it. PET-MAD was tried first, but didn't reach the saddle of a hop that might decide the barrier.", "As the potential relaxes it in this supercell, without DFT, the interstitial is at (0.02, 0.23, 0.02), with 6 O at 2.10 to 2.44 Å, 1 more O at 2.45 Å and 3 Ta at 2.99 Å.", "The barrier isn't corrected for the strain between the defect and its periodic copies, which is often worth 0.1 eV. The potential's correction, from a cell of 176 atoms (14.8 Å), wasn't applied, since its energies shift there against each other by up to 0.22 eV, which is more than strain would explain, so the cell's size may matter more than usual. By a sum over point charges, the charge's interaction with its copies makes the barrier too high by about 0.6 eV divided by the static permittivity, which wasn't calculated.", "On the potential's interstitial and saddle, r²SCAN found forces of 0.10 eV/Å (rms). Relaxing them in r²SCAN moved atoms by up to 0.06 Å. That took 1 step for the interstitial and 1 step for the saddle.", "Of 7 candidate hops, the potential has a finished band for 4. With no correction for the cell's size, it has the limiting hop's top at 1.20 eV. The lowest hops that this calculation left to the potential are one of 3.70 Å, with its top at 1.84 eV; one in which 2 atoms move together, by 2.43 and 2.43 Å, at 2.27 eV. Those with no finished band include one in which 2 atoms move, by 2.43 and 2.43 Å, whose roughly relaxed middle lies at 1.79 eV.", "No barrier is given for all three directions, since the search in the learned potential failed to reach the saddle of a hop that may decide the barrier, and a second search, in PET-OMat, gave no sound path either.", "The remaining notes are on the crystal's structure and ground state.", "The crystal lies 15 meV per atom above another structure of this formula, one built by analogy with a form of Ca₂Nb₂O₇, in space group P2_1."]}, "run_times": {"this_property": ["The learned potential PET-MAD, relaxations and nudged elastic bands for an interstitial's hops, then single points of the smaller cell in PET-OMat (89 atoms, at least 3 paths, minima and saddles relaxed again with 177 atoms): 19 min on 16 vCPUs (AMD EPYC).", "The learned potential PET-OMat, relaxations and nudged elastic bands for an interstitial's hops, then single points of the smaller cell in PET-MAD (89 atoms, at least 4 paths, minima and saddles relaxed again with 177 atoms): 12 min on 16 vCPUs (AMD EPYC).", "The learned potential PET-OMat, finite-difference Hessian to precondition DFT's steps, 2 runs (89 atoms): 69 to 75 s each on 4 vCPUs (AMD EPYC).", "r²SCAN single point, 4 runs (89 atoms, 1 k-point, charged cell): 31 to 33 s each on 4 vCPUs (AMD EPYC), summing to 2.1 min.", "Together these used 8.5 vCPU-hours."]}}